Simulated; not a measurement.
{"material": "amorphous SiO₂/largely crystalline HfO₂ with an oxide layer of 75% Po and 25% In", "family": "dipole layers between amorphous silica and largely crystalline hafnia", "design": {"dopant": "Po", "codopant": "In", "share": 25}, "added_cations_1e14_per_cm2": {"In": 1.81, "Po": 5.44}, "method": "Learned potentials made this structure. NEP89 quenched the two films, and PET-MAD relaxed them, and then, with every mass set to 25 u, melted the middle of the stack at 5000 K, held it at 3200 K for 4.5 ps, cooled it to 1400 K in 9 ps and then to 100 K, and relaxed it. r²SCAN at 500 eV (PAW, Γ point, dipole correction) then relaxed it for up to 12 steps, towards 0.12 eV/Å. Atoms tagged 0 stayed where the potentials put them, and those tagged 2 moved as one body. The undoped stacks' and crystalline oxides' values were calculated beforehand in the DFT code, with the same PAW files. A threshold shift is the vacuum step of a blank, which is the same stack with a layer of HfO₂, less this stack's.", "check_against_measurements": "This method missed its check: for six elements, differences between mean shifts were 0.32 V off, where 0.25 was allowed and predicting no change gives 0.44. That supports a large change's direction, and not its size. The other quantities are unchecked. No measured shift was compared for In. No measured shift was compared for Po.", "limits": "There is no silicon channel, gate metal or fixed charge, and the layer was put at the interface by hand. The potentials have no explicit long-range electrostatics. PET-MAD's energies favour large dipoles more than r²SCAN's do, so it probably exaggerates differences between layers. The slab's free faces can set its gap. The melt's height is fixed by an assumed volume for each oxide, which the added thickness mostly repeats.", "note": "This is one small glass. Its step scatters from glass to glass by 0.6 to 1.2 V, depending on the layer, so only the mean of many is a prediction. A state's shares are as the DFT code divides it among the atoms, and another division would give other shares.", "zero_of_the_shifts": "The blank only adds HfO₂ to HfO₂, which should shift nothing, yet its vacuum step lies 0.26 ± 0.05 V from that of the stack with no layer, for an unknown cause. So the zero of these shifts is unsure by about that much, and those from the blank were mostly more negative than the measured ones.", "threshold_shift_of_all_cells_V": {"mean": -0.716, "standard_error": 0.068, "cells": 125, "mean_from_the_stack_with_no_layer": -0.455}, "r2SCAN": {"vacuum_step_hafnia_less_silica_eV": -0.236, "slab_gap_eV": 2.39, "highest_filled_state_shares": {"O": 0.94, "Si": 0.0, "Hf": 0.06, "Po": 0.0, "In": 0.0}, "lowest_empty_state_shares": {"O": 0.46, "Si": 0.01, "Hf": 0.07, "Po": 0.25, "In": 0.21}, "threshold_shift_V": -0.648, "largest_force_left_eV_per_angstrom": 0.314, "dopants": {"In": {"effective_coordination_number": 5.12, "oxygen_bond_angstrom": 2.148, "share_of_its_oxygens_on_Si": 0.0, "share_of_its_oxygens_on_Hf": 0.67}, "Po": {"effective_coordination_number": 3.88, "oxygen_bond_angstrom": 2.096, "share_of_its_oxygens_on_Si": 0.38, "share_of_its_oxygens_on_Hf": 0.43}}, "Si_O_Si_bridges": 44, "oxygens_on_one_Si": 8, "O_O_bonds": 0}, "structure_from_the_learned_potentials": {"cell_angstrom": [10.5, 10.5, 29.0], "elements": "O Si O O O O Si O O O Si O O Si O O Si Si Si O O Si O O O Si Si O Si O O O Si O O Si Si O O Si O Si O Si O O O O Si Si O O Si O O Si O O Si O O O O O O O Si O O O Si O O O Hf O O O O O Hf O O Hf O O Hf O O O Hf O O O Hf O O O Hf O Hf O O O O O O O O O O O Hf O O Hf Hf Hf O O Hf O O Hf Hf Hf Hf Hf Hf Hf O O O Hf Hf Hf O O O O O O Hf O Po O O O O Po O O O O Po Po O O O In O O In O Po O Po", "tags": "01001000101100110111010010110011010010011000100000010010000101110110111111221222111211221221211221211122211212222211212222212122211111112111121211111111111111111111111", "positions_angstrom": [[7.891, 5.193, 6.179], [7.996, 2.393, 11.102], [6.822, 0.282, 7.909], [1.609, 0.13, 7.859], [1.962, 1.938, 10.057], [0.536, 1.276, 5.738], [8.693, 3.921, 6.843], [8.406, 7.182, 7.88], [3.562, 8.757, 11.89], [0.491, 7.145, 7.773], [8.611, 4.87, 9.882], [7.986, 1.822, 9.6], [2.058, 3.404, 5.229], [9.74, 7.282, 8.819], [9.633, 6.15, 9.99], [7.117, 9.208, 9.871], [4.563, 2.6, 8.118], [3.301, 9.284, 10.348], [3.294, 5.368, 11.447], [7.099, 5.329, 10.156], [5.439, 8.671, 7.612], [0.211, 9.949, 10.246], [3.94, 5.146, 5.09], [1.858, 6.798, 5.5], [3.038, 5.601, 9.867], [4.308, 0.776, 5.789], [6.082, 6.358, 10.904], [1.82, 9.954, 10.523], [6.03, 9.64, 8.763], [7.02, 7.79, 5.706], [8.538, 1.179, 11.997], [9.878, 9.957, 16.02], [7.302, 1.797, 8.175], [10.028, 8.726, 9.445], [4.41, 7.724, 5.344], [0.564, 7.515, 6.176], [5.524, 1.97, 12.665], [9.622, 7.086, 5.548], [4.414, 2.258, 5.04], [3.203, 2.556, 10.862], [10.019, 9.711, 11.708], [1.221, 1.483, 8.662], [6.127, 2.892, 8.215], [3.434, 6.524, 5.826], [6.057, 0.451, 13.009], [3.928, 3.719, 7.163], [5.436, 10.142, 5.432], [4.317, 1.161, 7.381], [8.194, 6.815, 6.3], [3.628, 3.622, 5.574], [8.135, 2.38, 6.891], [2.773, 3.87, 11.723], [0.884, 2.815, 6.158], [3.536, 6.479, 7.436], [10.388, 0.837, 9.41], [1.424, 10.497, 6.238], [8.848, 4.271, 8.404], [2.868, 0.084, 5.501], [5.616, 8.594, 5.995], [8.924, 3.741, 11.02], [0.703, 9.109, 5.919], [3.724, 7.667, 14.313], [4.906, 5.525, 11.76], [4.643, 10.022, 9.72], [10.112, 3.799, 6.07], [4.184, 2.867, 9.641], [3.736, 6.772, 8.991], [1.507, 2.741, 7.674], [5.228, 6.969, 9.639], [5.4, 2.964, 13.965], [2.76, 7.874, 13.031], [2.931, 8.122, 9.301], [10.412, 4.838, 13.489], [6.524, 8.564, 19.703], [10.109, 0.52, 22.43], [8.361, 9.904, 22.143], [10.108, 0.698, 20.256], [6.609, 9.582, 23.955], [8.36, 7.18, 21.951], [8.356, 1.93, 21.944], [9.997, 4.848, 18.528], [7.997, 3.694, 18.968], [7.7, 4.931, 13.707], [4.858, 8.434, 23.532], [3.281, 0.32, 15.954], [4.828, 6.113, 18.146], [1.358, 8.436, 23.536], [1.357, 4.658, 22.146], [3.096, 0.731, 20.352], [4.858, 9.905, 22.141], [8.358, 3.181, 23.53], [3.355, 5.853, 20.281], [8.359, 4.655, 22.144], [9.726, 3.876, 16.731], [8.456, 7.391, 19.794], [3.109, 1.889, 23.9], [3.113, 7.14, 23.908], [9.378, 6.69, 15.212], [6.608, 5.769, 22.435], [5.264, 3.614, 18.926], [10.111, 3.481, 14.927], [8.858, 2.03, 14.539], [4.856, 4.657, 22.145], [6.605, 7.141, 23.903], [6.607, 1.889, 23.898], [1.388, 5.236, 18.137], [1.368, 8.732, 17.729], [4.854, 7.182, 21.948], [3.64, 8.753, 19.461], [4.856, 1.931, 21.944], [10.105, 1.888, 23.903], [1.358, 9.906, 22.143], [3.108, 0.52, 22.429], [1.355, 7.184, 21.954], [1.382, 0.705, 18.251], [8.568, 2.063, 19.854], [8.36, 8.434, 23.534], [3.246, 4.786, 18.533], [3.107, 9.582, 23.956], [1.355, 1.933, 21.946], [4.857, 3.181, 23.53], [10.11, 9.58, 23.959], [10.106, 7.138, 23.912], [10.331, 9.715, 18.419], [10.108, 5.771, 22.438], [1.391, 1.85, 19.866], [1.356, 3.184, 23.532], [6.61, 0.518, 22.428], [3.107, 5.772, 22.437], [6.634, 10.1, 18.484], [9.998, 8.6, 19.956], [6.884, 7.295, 11.934], [6.673, 0.991, 20.174], [6.614, 5.01, 18.342], [4.789, 7.269, 19.858], [4.692, 1.95, 19.818], [6.607, 4.33, 23.958], [6.62, 6.012, 20.225], [6.555, 4.597, 16.323], [3.336, 3.535, 16.745], [6.448, 7.451, 15.185], [10.107, 4.329, 23.96], [3.003, 9.815, 17.961], [3.106, 4.33, 23.96], [5.08, 9.098, 15.15], [1.296, 8.451, 13.528], [8.431, 8.785, 18.006], [4.573, 8.74, 17.021], [1.169, 2.277, 14.921], [0.049, 10.092, 13.9], [9.793, 5.879, 20.281], [2.908, 3.13, 19.623], [8.756, 9.102, 13.857], [8.373, 6.174, 18.103], [7.574, 9.76, 11.91], [3.197, 2.239, 15.252], [8.376, 0.876, 18.182], [2.469, 6.409, 12.374], [4.022, 1.69, 11.982], [8.308, 8.222, 16.025], [6.477, 2.716, 11.577], [6.852, 10.044, 16.311], [8.34, 0.982, 16.109], [10.362, 3.158, 19.618], [9.152, 6.377, 13.265], [4.877, 0.619, 18.325], [5.894, 5.224, 14.585]]}, "structure_after_r2SCAN": {"cell_angstrom": [10.5, 10.5, 29.0], "elements": "O Si O O O O Si O O O Si O O Si O O Si Si Si O O Si O O O Si Si O Si O O O Si O O Si Si O O Si O Si O Si O O O O Si Si O O Si O O Si O O Si O O O O O O O Si O O O Si O O O Hf O O O O O Hf O O Hf O O Hf O O O Hf O O O Hf O O O Hf O Hf O O O O O O O O O O O Hf O O Hf Hf Hf O O Hf O O Hf Hf Hf Hf Hf Hf Hf O O O Hf Hf Hf O O O O O O Hf O Po O O O O Po O O O O Po Po O O O In O O In O Po O Po", "tags": "01001000101100110111010010110011010010011000100000010010000101110110111111221222111211221221211221211122211212222211212222212122211111112111121211111111111111111111111", "positions_angstrom": [[7.891, 5.193, 6.179], [7.97, 2.342, 11.077], [6.822, 0.282, 7.909], [1.609, 0.13, 7.859], [1.917, 1.947, 10.065], [0.536, 1.276, 5.738], [8.693, 3.921, 6.843], [8.406, 7.182, 7.88], [3.57, 8.625, 11.915], [0.491, 7.145, 7.773], [8.604, 4.869, 9.872], [8.047, 1.849, 9.554], [2.058, 3.404, 5.229], [9.74, 7.282, 8.819], [9.641, 6.138, 9.984], [7.145, 9.253, 9.866], [4.563, 2.6, 8.118], [3.308, 9.198, 10.387], [3.383, 5.224, 11.407], [7.112, 5.366, 10.133], [5.439, 8.671, 7.612], [0.242, 9.939, 10.259], [3.94, 5.146, 5.09], [1.858, 6.798, 5.5], [3.111, 5.455, 9.826], [4.308, 0.776, 5.789], [6.08, 6.369, 10.886], [1.86, 9.937, 10.522], [6.03, 9.64, 8.763], [7.02, 7.79, 5.706], [8.471, 1.121, 11.95], [10.048, 9.468, 16.006], [7.302, 1.797, 8.175], [10.033, 8.716, 9.461], [4.41, 7.724, 5.344], [0.564, 7.515, 6.176], [5.5, 1.731, 12.54], [9.622, 7.086, 5.548], [4.414, 2.258, 5.04], [3.211, 2.431, 10.854], [10.068, 9.721, 11.718], [1.221, 1.483, 8.662], [6.127, 2.892, 8.215], [3.434, 6.524, 5.826], [6.04, 0.22, 12.866], [3.928, 3.719, 7.163], [5.436, 10.142, 5.432], [4.317, 1.161, 7.381], [8.194, 6.815, 6.3], [3.628, 3.622, 5.574], [8.135, 2.38, 6.891], [2.902, 3.733, 11.76], [0.884, 2.815, 6.158], [3.536, 6.479, 7.436], [10.4, 0.812, 9.408], [1.424, 10.497, 6.238], [8.848, 4.271, 8.404], [2.868, 0.084, 5.501], [5.616, 8.594, 5.995], [8.866, 3.74, 11.031], [0.703, 9.109, 5.919], [3.853, 7.359, 14.26], [4.971, 5.465, 11.737], [4.635, 9.941, 9.727], [10.112, 3.799, 6.07], [4.181, 2.775, 9.638], [3.726, 6.705, 9.0], [1.507, 2.741, 7.674], [5.214, 6.955, 9.622], [5.321, 2.656, 13.875], [2.839, 7.64, 13.03], [2.888, 8.017, 9.373], [10.467, 4.161, 13.576], [6.678, 7.712, 19.587], [10.236, -0.387, 22.33], [8.488, 8.997, 22.043], [10.256, -0.163, 20.16], [6.736, 8.675, 23.855], [8.487, 6.273, 21.851], [8.484, 1.024, 21.843], [10.071, 3.96, 18.472], [8.078, 2.77, 18.776], [7.634, 4.646, 13.491], [4.985, 7.528, 23.432], [3.458, -0.516, 15.946], [4.939, 5.304, 18.011], [1.485, 7.529, 23.436], [1.484, 3.751, 22.045], [3.21, -0.148, 20.149], [4.985, 8.998, 22.04], [8.485, 2.275, 23.429], [3.468, 5.01, 20.162], [8.486, 3.748, 22.043], [9.772, 2.639, 16.679], [8.574, 6.543, 19.686], [3.236, 0.982, 23.799], [3.24, 6.234, 23.808], [9.515, 6.172, 15.17], [6.735, 4.862, 22.334], [5.36, 2.82, 18.816], [10.531, 2.697, 14.889], [9.386, 1.183, 14.4], [4.983, 3.75, 22.044], [6.732, 6.234, 23.803], [6.734, 0.983, 23.797], [1.452, 4.243, 17.918], [1.548, 8.033, 17.702], [4.982, 6.275, 21.848], [3.812, 7.909, 19.39], [4.983, 1.024, 21.843], [10.232, 0.981, 23.802], [1.485, 8.999, 22.042], [3.235, -0.387, 22.328], [1.482, 6.277, 21.853], [1.479, 0.006, 18.128], [8.679, 1.209, 19.816], [8.487, 7.527, 23.434], [3.354, 3.969, 18.45], [3.234, 8.675, 23.856], [1.482, 1.026, 21.846], [4.984, 2.275, 23.429], [10.237, 8.674, 23.859], [10.233, 6.232, 23.811], [10.438, 8.947, 18.353], [10.235, 4.865, 22.337], [1.5, 1.066, 19.789], [1.484, 2.277, 23.431], [6.737, -0.388, 22.328], [3.234, 4.865, 22.336], [6.723, 9.267, 18.345], [10.092, 7.744, 19.826], [6.831, 7.381, 11.872], [6.772, 0.119, 20.076], [6.732, 4.184, 18.24], [4.944, 6.421, 19.766], [4.822, 1.157, 19.74], [6.734, 3.423, 23.857], [6.748, 5.134, 20.101], [6.744, 3.968, 16.159], [3.552, 2.766, 16.631], [6.597, 6.937, 15.104], [10.234, 3.422, 23.859], [3.148, 9.138, 18.046], [3.233, 3.423, 23.859], [5.255, 8.657, 15.186], [1.381, 8.116, 13.547], [8.526, 7.989, 17.842], [5.027, 8.157, 17.089], [1.671, 1.652, 14.665], [0.12, 9.734, 13.944], [9.936, 5.0, 20.169], [3.035, 2.318, 19.56], [8.911, 8.64, 13.756], [8.524, 5.291, 18.024], [7.651, 9.604, 11.882], [3.637, 1.448, 15.221], [8.549, 0.01, 18.196], [2.507, 6.22, 12.31], [3.994, 1.445, 11.88], [8.474, 7.846, 15.804], [6.406, 2.575, 11.483], [7.099, 9.677, 16.169], [8.652, 0.691, 16.281], [10.43, 2.326, 19.623], [9.34, 5.763, 13.279], [5.021, -0.049, 18.192], [5.978, 4.884, 14.62]]}, "run_times": ["melt and quench of 2 cells with the learned potential PET-MAD, 64 runs (167 atoms): 2,156 to 4,934 s each on 4 vCPUs (AMD EPYC, Intel Xeon).", "r²SCAN relaxation, 125 runs (167 atoms): 555 to 2,486 s each on 16 vCPUs (AMD EPYC, Intel Xeon).", "HSE06 single point, 4 runs (167 atoms): 668 to 1,699 s each on 16 vCPUs (AMD EPYC, Intel Xeon)."]}